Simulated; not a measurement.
{"formula": "LiGaTe2", "space_group": "I-42d", "property": "relaxed structure and ground state", "method": {"name": "r²SCAN+D4", "program": "dft", "in_general": "The crystal is relaxed with density functional theory in a plane-wave PAW code, using r²SCAN+D4, with spin. That is r²SCAN, a meta-GGA functional, with the D4 correction for dispersion forces. DFT starts from a learned potential's guess (PET-MAD or PET-OMat) where that lies near the starting structure, and from the starting structure too where the guess goes far. A few collinear magnetic orders are tried wherever a moment survives, and the relaxation keeps the starting symmetry unless such an order lowers it. All this is at 0 K, for perfectly ordered crystals, without zero-point energy, spin–orbit coupling or a Hubbard U. D4 adds an attraction between pairs of atoms, whose strength goes by their elements, their numbers of neighbours and their estimated charges, and a term for triples. For many elements the pairs' strength can change abruptly with the number of neighbours, which put steps of up to 40 meV per atom in the energies of their measured crystals as we scaled the cells. Such steps turned up with Be, Na, Mg, K, Ca, Cr, Mn, Fe, Co, Ni, Rb, Sr, Tc, Ru, Pd, In, Sn, Cs, Ba, Eu, Re, Os, Tl and Pb, though seldom with some of them. Smaller ones, of up to about 7 meV per atom, also turned up with some of the other elements, most often Mo and W.", "caveats": ["Spin–orbit coupling, which is left out, may narrow this gap. In our tests on 257 tellurides, pooled over methods from PBE and r²SCAN to hybrids and G₀W₀, it took 0.2 eV off the gap in the median, and up to 0.6."]}, "values": {"volume_Å3_per_atom": 29.56, "density_g_per_cm3": 4.66, "formation_energy_eV_per_atom": -0.726, "band_gap_eV": 2.06, "least_direct_gap_eV": 2.24, "magnetic_order": "none"}, "structure": {"cell": {"a": 6.336, "c": 11.782}, "sites": [["Li", "4a", 0, 0, 0], ["Ga", "4b", 0, 0, 0.5], ["Te", "8d", 0.2655, 0.25, 0.125]], "relaxed_in": "r²SCAN+D4", "starting_structure": "a calculated one from the Materials Project", "before_relaxation": {"space_group": "I-42d", "cell": {"a": 6.357, "c": 11.859}, "sites": [["Li", "4a", 0, 0, 0], ["Ga", "4b", 0, 0, 0.5], ["Te", "8d", 0.2661, 0.25, 0.125]]}}, "notes_on_the_results": {"notes": ["Relaxed LiGaTe₂: space group I-42d, 8 atoms in the primitive cell, 29.56 Å³ per atom, 4.66 g/cm³", "Neighbours: Li has 4 Te at 2.74 Å [LiTe₄ tetrahedron, angles 107 to 115°]. Ga has 4 Te at 2.62 Å [GaTe₄ tetrahedron]. Te has 2 Ga at 2.62 Å and 2 Li at 2.74 Å.", "Formation energy: −0.726 eV per atom, from bcc Li (space group Im-3m), α-Ga (space group Cmce) and trigonal Te (space group P3_121).", "Magnetism: no moments survive from a start with parallel spins.", "Band gap (r²SCAN+D4): 2.06 eV, indirect, from Γ to the zone-boundary point k = (0, 0, 1). The least direct gap is 2.24 eV, at Γ. Spin–orbit coupling, which is left out, may narrow this gap. In our tests on 257 tellurides, pooled over methods from PBE and r²SCAN to hybrids and G₀W₀, it took 0.2 eV off the gap in the median, and up to 0.6. Here k is in the reciprocal axes of the conventional cell."]}, "run_times": {"this_calculation": ["r²SCAN+D4 single point, 2 runs (8 atoms): 8 s (36 k-points, spin-polarised) and 8 s (200 k-points) on 4 vCPUs (AMD EPYC).", "r²SCAN+D4 relaxation (8 atoms, 36 k-points, 6 steps): 11 s on 4 vCPUs (AMD EPYC).", "r²SCAN+D4 single point with band energies, 2 runs (8 atoms, 36 k-points): 8 s (bands at 23 k-points) and 11 s (bands at 49 k-points) on 4 vCPUs (AMD EPYC).", "Together these used 3.1 vCPU-minutes."]}}